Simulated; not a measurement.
{"material": "amorphous SiO₂/largely crystalline HfO₂ with an oxide layer of 75% Ce and 25% Lu", "family": "dipole layers between amorphous silica and largely crystalline hafnia", "design": {"dopant": "Lu", "codopant": "Ce", "share": 75}, "added_cations_1e14_per_cm2": {"Ce": 5.44, "Lu": 1.81}, "method": "Learned potentials made this structure. NEP89 quenched the two films, and PET-MAD relaxed them, and then, with every mass set to 25 u, melted the middle of the stack at 5000 K, held it at 3200 K for 4.5 ps, cooled it to 1400 K in 9 ps and then to 100 K, and relaxed it. r²SCAN at 500 eV (PAW, Γ point, dipole correction) then relaxed it for up to 12 steps, towards 0.12 eV/Å. Atoms tagged 0 stayed where the potentials put them, and those tagged 2 moved as one body. The undoped stacks' and crystalline oxides' values were calculated beforehand in the DFT code, with the same PAW files. A threshold shift is the vacuum step of a blank, which is the same stack with a layer of HfO₂, less this stack's.", "check_against_measurements": "This method missed its check: for six elements, differences between mean shifts were 0.32 V off, where 0.25 was allowed and predicting no change gives 0.44. That supports a large change's direction, and not its size. The other quantities are unchecked. No measured shift was compared for Ce. No measured shift was compared for Lu.", "limits": "There is no silicon channel, gate metal or fixed charge, and the layer was put at the interface by hand. The potentials have no explicit long-range electrostatics. PET-MAD's energies favour large dipoles more than r²SCAN's do, so it probably exaggerates differences between layers. The slab's free faces can set its gap. The melt's height is fixed by an assumed volume for each oxide, which the added thickness mostly repeats.", "note": "This is one small glass. Its step scatters from glass to glass by 0.6 to 1.2 V, depending on the layer, so only the mean of many is a prediction. A state's shares are as the DFT code divides it among the atoms, and another division would give other shares.", "zero_of_the_shifts": "The blank only adds HfO₂ to HfO₂, which should shift nothing, yet its vacuum step lies 0.26 ± 0.05 V from that of the stack with no layer, for an unknown cause. So the zero of these shifts is unsure by about that much, and those from the blank were mostly more negative than the measured ones.", "threshold_shift_of_all_cells_V": {"mean": -0.427, "standard_error": 0.062, "cells": 127, "mean_from_the_stack_with_no_layer": -0.159}, "r2SCAN": {"vacuum_step_hafnia_less_silica_eV": -0.246, "slab_gap_eV": 0.661, "highest_filled_state_shares": {"Si": 0.0, "O": 0.96, "Hf": 0.04, "Ce": 0.0, "Lu": 0.0}, "lowest_empty_state_shares": {"Si": 0.0, "O": 0.03, "Hf": 0.0, "Ce": 0.97, "Lu": 0.0}, "threshold_shift_V": -1.837, "largest_force_left_eV_per_angstrom": 1.608, "dopants": {"Ce": {"effective_coordination_number": 4.87, "oxygen_bond_angstrom": 2.212, "share_of_its_oxygens_on_Si": 0.52, "share_of_its_oxygens_on_Hf": 0.52}, "Lu": {"effective_coordination_number": 4.94, "oxygen_bond_angstrom": 2.193, "share_of_its_oxygens_on_Si": 0.3, "share_of_its_oxygens_on_Hf": 0.6}}, "Si_O_Si_bridges": 35, "oxygens_on_one_Si": 26, "O_O_bonds": 0}, "structure_from_the_learned_potentials": {"cell_angstrom": [10.5, 10.5, 29.0], "elements": "Si Si Si O O Si O Si O O O O O Si O Si O Si O O O Si O O Si O O O O O Si Si Si O Si Si O Si O O O O Si O Si O O O O O Si Si O O O Si Si O O O Si O O Si O O O O O O O O Hf O O O Hf O O O O O O O O O O O Hf Hf O O O O Hf O Hf Hf Hf Hf Hf O O O O Hf O Hf O Hf Hf O O O O Hf O O Hf O Hf Hf Hf O O Hf Hf O Hf Hf O O O O Hf O O O O O O O O O O O Ce O O O O Lu O O O O O Ce O Ce O Lu O Ce Ce O Ce", "tags": "10000010011110101010001000001111110011000001101000111111111011110110100012221221221222211111122111212121121212221121112221122111221221211122122111111111111111111111111", "positions_angstrom": [[2.393, 4.214, 11.721], [4.351, 6.326, 8.612], [2.448, 8.462, 7.763], [2.838, 4.144, 5.923], [7.627, 9.33, 5.065], [5.653, 1.527, 7.512], [5.011, 0.887, 8.898], [7.677, 0.293, 5.76], [6.146, 0.677, 6.193], [1.1, 4.237, 12.685], [9.175, 3.499, 13.499], [3.977, 6.412, 10.173], [9.24, 7.986, 11.447], [7.079, 5.138, 5.865], [7.775, 9.318, 15.119], [1.261, 4.443, 6.173], [0.393, 1.434, 11.653], [0.442, 7.311, 6.114], [1.144, 7.18, 11.671], [1.574, 8.473, 6.38], [0.241, 3.421, 5.372], [9.214, 2.897, 5.688], [7.178, 2.704, 19.202], [8.537, 1.519, 5.029], [8.112, 7.9, 5.695], [5.745, 7.101, 8.454], [7.882, 7.853, 7.316], [10.353, 6.924, 7.564], [8.005, 6.631, 9.718], [2.867, 0.442, 16.003], [10.3, 7.467, 12.53], [8.691, 0.092, 14.747], [4.809, 8.134, 13.796], [1.91, 4.756, 10.24], [7.291, 6.694, 8.305], [4.309, 4.074, 6.601], [3.743, 1.598, 13.837], [3.196, 0.225, 14.397], [3.362, 9.729, 8.111], [4.557, 2.524, 6.914], [8.149, 4.062, 5.304], [8.451, 0.153, 7.177], [8.473, 1.536, 8.046], [8.719, 0.378, 13.146], [3.902, 10.363, 9.476], [7.405, 5.312, 7.457], [1.674, 8.204, 9.236], [3.285, 7.091, 7.677], [7.002, 2.208, 8.116], [9.685, 7.836, 5.261], [5.554, 5.76, 15.693], [9.883, 5.645, 16.254], [5.889, 2.817, 14.326], [1.727, 8.485, 15.864], [9.937, 4.598, 9.852], [10.321, 4.658, 13.531], [1.654, 1.634, 10.712], [8.875, 1.264, 9.613], [4.373, 9.211, 10.484], [4.376, 4.826, 8.036], [0.871, 9.283, 14.757], [3.548, 7.703, 12.916], [1.126, 2.375, 9.361], [0.796, 3.944, 9.299], [0.984, 4.418, 7.792], [2.764, 2.636, 11.399], [2.588, 0.408, 10.275], [9.368, 2.627, 7.286], [6.151, 8.041, 12.939], [7.318, 6.586, 5.131], [1.026, 5.926, 5.535], [5.529, 4.662, 5.676], [1.758, 9.788, 19.896], [3.883, 6.461, 22.149], [6.371, 1.215, 23.908], [3.884, 9.961, 22.15], [9.084, 2.98, 19.786], [6.413, 6.462, 21.951], [1.166, 6.457, 21.972], [8.151, 1.467, 15.511], [6.37, 4.713, 23.905], [3.571, 1.208, 23.969], [3.585, 6.75, 17.885], [8.81, 8.209, 23.971], [1.125, 4.708, 23.928], [6.37, 8.218, 23.901], [9.14, 2.954, 22.156], [10.483, 8.268, 13.876], [7.625, 8.311, 16.885], [3.587, 6.546, 19.886], [4.93, 8.173, 20.301], [10.295, 4.523, 20.349], [10.296, 10.415, 15.304], [6.412, 9.968, 21.947], [2.422, 6.459, 23.551], [2.007, 1.57, 19.302], [6.279, 4.45, 18.593], [8.861, 1.587, 11.6], [10.258, 1.206, 22.451], [7.403, 1.395, 17.586], [7.663, 9.96, 23.536], [5.039, 4.881, 20.219], [1.167, 9.96, 21.97], [9.535, 2.202, 18.014], [9.042, 7.012, 16.271], [2.422, 2.957, 23.551], [8.107, 5.038, 19.221], [10.255, 4.706, 22.454], [8.313, 7.974, 18.819], [7.663, 6.459, 23.538], [2.422, 9.959, 23.552], [9.14, 9.957, 22.154], [10.253, 8.463, 20.384], [7.245, 0.188, 19.408], [6.415, 2.958, 21.948], [3.355, 2.875, 19.884], [5.756, 8.816, 17.656], [9.798, 1.14, 20.391], [7.663, 2.956, 23.537], [3.57, 8.209, 23.968], [5.002, 4.711, 22.432], [3.016, 7.842, 11.035], [5.371, 9.997, 19.459], [1.167, 2.953, 21.969], [3.886, 2.96, 22.152], [9.098, 9.855, 19.391], [7.671, 3.498, 15.015], [1.89, 10.052, 13.713], [5.0, 8.212, 22.43], [5.003, 1.211, 22.431], [8.902, 4.386, 16.276], [1.126, 8.21, 23.928], [8.809, 4.706, 23.969], [4.39, 3.351, 18.241], [10.256, 8.209, 22.453], [3.421, 9.854, 18.695], [4.644, 1.249, 20.316], [3.741, 4.697, 12.394], [1.127, 1.21, 23.928], [8.813, 1.205, 23.97], [8.5, 10.086, 17.417], [9.14, 6.458, 22.159], [3.569, 4.71, 23.966], [2.164, 7.883, 19.949], [6.451, 4.813, 11.684], [4.41, 9.581, 14.483], [4.385, 2.438, 16.159], [6.941, 2.121, 11.684], [4.256, 4.783, 15.846], [0.47, 10.016, 18.443], [6.589, 3.234, 16.794], [0.95, 1.378, 17.36], [2.519, 4.776, 19.479], [0.406, 5.695, 17.528], [6.696, 5.338, 14.605], [6.272, 5.994, 17.15], [2.212, 2.962, 16.676], [3.692, 8.734, 16.856], [9.587, 5.985, 12.859], [5.186, 2.979, 12.361], [4.973, 7.258, 15.205], [2.45, 4.966, 17.3], [0.35, 5.278, 14.948], [10.307, 6.787, 9.619], [7.273, 6.501, 11.998], [5.496, 0.873, 17.363], [9.745, 6.417, 19.466]]}, "structure_after_r2SCAN": {"cell_angstrom": [10.5, 10.5, 29.0], "elements": "Si Si Si O O Si O Si O O O O O Si O Si O Si O O O Si O O Si O O O O O Si Si Si O Si Si O Si O O O O Si O Si O O O O O Si Si O O O Si Si O O O Si O O Si O O O O O O O O Hf O O O Hf O O O O O O O O O O O Hf Hf O O O O Hf O Hf Hf Hf Hf Hf O O O O Hf O Hf O Hf Hf O O O O Hf O O Hf O Hf Hf Hf O O Hf Hf O Hf Hf O O O O Hf O O O O O O O O O O O Ce O O O O Lu O O O O O Ce O Ce O Lu O Ce Ce O Ce", "tags": "10000010011110101010001000001111110011000001101000111111111011110110100012221221221222211111122111212121121212221121112221122111221221211122122111111111111111111111111", "positions_angstrom": [[2.575, 4.284, 11.678], [4.351, 6.326, 8.612], [2.448, 8.462, 7.763], [2.838, 4.144, 5.923], [7.627, 9.33, 5.065], [5.653, 1.527, 7.512], [4.966, 0.948, 8.884], [7.677, 0.293, 5.76], [6.146, 0.677, 6.193], [1.428, 4.918, 12.637], [9.52, 4.141, 13.58], [3.988, 6.677, 10.154], [9.144, 8.728, 11.572], [7.079, 5.138, 5.865], [8.144, 9.504, 15.448], [1.261, 4.443, 6.173], [0.319, 1.136, 11.516], [0.442, 7.311, 6.114], [1.052, 7.902, 11.564], [1.574, 8.473, 6.38], [0.241, 3.421, 5.372], [9.214, 2.897, 5.688], [7.657, 3.25, 19.241], [8.537, 1.519, 5.029], [8.112, 7.9, 5.695], [5.745, 7.101, 8.454], [7.882, 7.853, 7.316], [10.353, 6.924, 7.564], [8.023, 6.816, 9.724], [3.324, 0.767, 16.073], [10.304, 8.115, 12.537], [9.028, 0.302, 15.018], [4.984, 8.364, 13.767], [2.258, 4.806, 10.152], [7.291, 6.694, 8.305], [4.309, 4.074, 6.601], [4.139, 1.87, 13.875], [3.543, 0.518, 14.461], [3.362, 9.729, 8.111], [4.557, 2.524, 6.914], [8.149, 4.062, 5.304], [8.451, 0.153, 7.177], [8.473, 1.536, 8.046], [8.917, 0.271, 13.422], [3.644, 10.663, 9.354], [7.405, 5.312, 7.457], [1.662, 8.322, 9.194], [3.285, 7.091, 7.677], [7.002, 2.208, 8.116], [9.685, 7.836, 5.261], [6.014, 6.18, 15.672], [10.409, 5.998, 16.393], [6.348, 3.187, 14.281], [2.088, 8.798, 15.921], [10.342, 5.475, 9.915], [10.64, 5.302, 13.502], [1.401, 1.862, 10.64], [8.919, 0.943, 9.486], [3.904, 9.742, 10.635], [4.376, 4.826, 8.036], [1.206, 9.629, 14.857], [3.707, 7.849, 12.925], [0.521, 2.904, 9.802], [0.876, 4.402, 9.361], [0.984, 4.418, 7.792], [2.462, 2.66, 11.568], [2.362, 1.03, 9.672], [9.368, 2.627, 7.286], [6.29, 8.195, 12.838], [7.318, 6.586, 5.131], [1.026, 5.926, 5.535], [5.529, 4.662, 5.676], [2.241, 10.247, 19.89], [4.539, 6.998, 22.154], [7.026, 1.752, 23.913], [4.539, 10.497, 22.156], [9.576, 3.528, 19.819], [7.068, 6.998, 21.956], [1.821, 6.994, 21.977], [8.516, 1.788, 15.585], [7.025, 5.249, 23.91], [4.227, 1.744, 23.974], [4.321, 7.035, 17.946], [9.466, 8.746, 23.976], [1.781, 5.244, 23.933], [7.026, 8.754, 23.906], [9.795, 3.491, 22.162], [10.737, 8.677, 13.965], [8.02, 8.624, 17.209], [4.103, 7.02, 19.977], [5.379, 8.71, 20.33], [10.767, 5.092, 20.355], [10.663, 10.747, 15.464], [7.068, 10.505, 21.952], [3.078, 6.995, 23.557], [2.492, 2.07, 19.394], [6.77, 4.937, 18.576], [8.872, 0.726, 11.511], [10.913, 1.743, 22.456], [7.896, 1.857, 17.681], [8.319, 10.496, 23.541], [5.633, 5.439, 20.217], [1.822, 10.496, 21.976], [9.975, 2.702, 18.037], [9.658, 7.374, 16.925], [3.077, 3.494, 23.556], [8.603, 5.545, 19.161], [10.91, 5.243, 22.459], [8.7, 8.512, 19.169], [8.319, 6.996, 23.543], [3.078, 10.495, 23.557], [9.795, 10.494, 22.16], [10.923, 9.002, 20.368], [7.733, 0.745, 19.502], [7.07, 3.494, 21.954], [3.832, 3.33, 20.005], [6.139, 9.245, 17.758], [10.338, 1.687, 20.412], [8.318, 3.492, 23.543], [4.226, 8.745, 23.973], [5.657, 5.248, 22.437], [3.006, 8.079, 11.094], [5.852, 10.525, 19.454], [1.823, 3.489, 21.974], [4.541, 3.496, 22.158], [9.597, 10.394, 19.495], [8.116, 3.847, 15.01], [2.202, 10.409, 13.812], [5.656, 8.749, 22.435], [5.658, 1.747, 22.436], [9.32, 4.819, 16.241], [1.782, 8.746, 23.934], [9.465, 5.242, 23.974], [4.816, 3.812, 18.308], [10.911, 8.745, 22.459], [3.916, 10.461, 18.713], [5.17, 1.765, 20.353], [4.051, 4.548, 12.211], [1.782, 1.747, 23.934], [9.468, 1.742, 23.975], [8.942, 10.506, 17.559], [9.796, 6.995, 22.164], [4.225, 5.247, 23.972], [2.746, 8.373, 19.489], [6.822, 4.817, 11.747], [4.688, 9.841, 14.389], [4.838, 2.743, 16.239], [7.376, 2.004, 11.695], [4.807, 5.118, 15.889], [0.962, 10.55, 18.454], [7.053, 3.681, 16.818], [1.405, 1.895, 17.424], [3.046, 5.247, 19.617], [1.016, 5.822, 17.572], [7.139, 5.75, 14.55], [6.834, 6.507, 17.071], [2.77, 3.353, 16.732], [4.012, 9.052, 17.074], [9.749, 6.567, 12.811], [5.57, 2.964, 12.377], [5.27, 7.58, 15.198], [3.112, 5.309, 17.408], [0.643, 5.942, 14.9], [10.132, 7.517, 9.482], [7.42, 6.606, 12.074], [5.97, 1.322, 17.509], [10.244, 6.956, 19.405]]}, "run_times": ["melt and quench of 2 cells with the learned potential PET-MAD, 64 runs (167 atoms): 2,022 to 11,481 s each on 4 vCPUs (AMD EPYC, Intel Xeon).", "r²SCAN relaxation, 128 runs (167 atoms): 419 to 11,751 s each on 16 vCPUs (AMD EPYC, Intel Xeon).", "HSE06 single point, 4 runs (167 atoms): 603 to 1,278 s each on 16 vCPUs (AMD EPYC, Intel Xeon)."]}